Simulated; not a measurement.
{"formula": "SrMg2Bi2", "space_group": "I4/mmm", "property": "electric field gradients and quadrupole couplings", "method": {"name": "r²SCAN+rVV10", "program": "dft", "known_error": "In our tests on 74 crystals, 83 quadrupole couplings of various elements lay typically 10% from the measured ones, and within 25% four times in five, though small ones can be far off."}, "notes": ["The gradients are for atoms at rest. Vzz is the tensor's principal value of largest size. A coupling is the size of eQVzz/h, for the isotope's tabulated quadrupole moment Q (Stone, IAEA, INDC(NDS)-0833, 2021, and for Bi arXiv:2503.19488). The gradients are calculated with harder PAW data than usual, which can change the gradients at elements other than Bi by about a tenth.", "Spin–orbit coupling is left out, which can move the gradients at and beside Bi. In our tests it moved some heavy elements' by next to nothing, and Bi's in Bi₂Se₃ by over half.", "The remaining notes are on the crystal's structure and ground state.", "The ground state's two gaps alone don't show whether spin–orbit coupling has inverted the bands.", "Without spin–orbit coupling, the gap in r²SCAN+rVV10 of a compound of Pb, Bi or Po can be far wider than the real one, as it is in PbTe and Bi₂Te₃.", "With spin–orbit coupling a gap in r²SCAN+rVV10 is usually too narrow, unless the bands are inverted, so it needn't be nearer the real one than the gap without."], "structure": {"cell": {"a": 4.539, "c": 14.862}, "sites": [["Sr", "2a", 0, 0, 0], ["Mg", "4d", 0, 0.5, 0.25], ["Bi", "4e", 0, 0, 0.3759]], "relaxed_in": "r²SCAN+rVV10", "starting_structure": "a calculated one from the Open Quantum Materials Database"}, "values": {"sites": {"Sr": {"Vzz_1e21_V_per_m2": 0.72, "asymmetry": 0.0, "isotope": "87Sr", "quadrupole_coupling_size_MHz": 5.32, "highest_NQR_line_MHz": 0.887}, "Mg": {"Vzz_1e21_V_per_m2": 0.34, "asymmetry": 0.0, "isotope": "25Mg", "quadrupole_coupling_size_MHz": 1.62, "highest_NQR_line_MHz": 0.487}, "Bi": {"Vzz_1e21_V_per_m2": 17.5, "asymmetry": 0.0, "Vzz_axis": "along c", "isotope": "209Bi", "quadrupole_coupling_size_MHz": 178, "highest_NQR_line_MHz": 29.7}}}, "ground_state": {"method": "r²SCAN+rVV10", "program": "dft", "energy_above_hull_meV_per_atom": 95, "magnetic_order": "none"}, "notes_on_the_results": {"notes": ["By Löwdin's projections, Bi's p orbital along the axis of Vzz holds 1.47 electrons, and the two across it 1.52 each on average. These counts move charge from anions to cations, so they compare only between sites with like neighbours, and to about 0.03 electron. In our tests an imbalance of under 0.2 electron followed the gradient poorly.", "The remaining notes are on the crystal's structure and ground state.", "The crystal lies 95 meV per atom above another structure of this formula, one from the Materials Project in space group P-3m1."]}, "run_times": {"this_property": ["r²SCAN+rVV10 single point with electric field gradients (5 atoms, 243 k-points, 800 eV cutoff): 14 s on 4 vCPUs (AMD EPYC).", "r²SCAN+rVV10 single point (5 atoms, 243 k-points): 9 s on 4 vCPUs (AMD EPYC).", "Together these used 92 vCPU-seconds."]}}